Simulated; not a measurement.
{"formula": "Ti4W", "space_group": "P2_1/m", "property": "plasma frequency and Fermi velocity", "method": {"name": "r²SCAN", "program": "The DFT code and BoltzTraP2 26.3.1", "known_error": "In our tests on 28 metals, its plasma frequencies missed the measured ones by 13% in the median and were mostly too high, most of all in the magnets Fe and FeSn, at 1.7 and 2.6 times the measured."}, "notes": ["BoltzTraP2 interpolated the bands from 9758 irreducible k-points. The sums over the Fermi surface are at 300 K, without spin–orbit coupling. The plasma frequency is Drude's, unscreened. All electrons are taken to have one mean free path λ, which isn't calculated. Correlations that make electrons heavier are left out.", "These are the figures of the magnetic order that is given, and can change much with that order."], "caution": "The crystal's structure or ground state is in some doubt; see the notes after the results.", "structure": {"cell": {"a": 5.234, "b": 4.623, "c": 7.104, "beta": 100.97}, "sites": [["Ti", "2e", 0.0418, 0.25, 0.3518], ["Ti", "2e", 0.2837, 0.25, 0.7356], ["Ti", "2e", 0.4583, 0.25, 0.1443], ["Ti", "2e", 0.8608, 0.25, 0.9261], ["W", "2e", 0.6492, 0.25, 0.541]], "relaxed_in": "r²SCAN", "starting_structure": "a calculated one from the Alexandria database"}, "values": {"plasma_frequency_eV": 2.32, "rms_fermi_velocity_1e5_m_per_s": 1.69, "resistivity_times_mean_free_path_1e-16_ohm_m2": 17.1, "lowest_plasma_frequency_eV": 2.21, "highest_plasma_frequency_eV": 2.4, "resistivity_times_mean_free_path_along_best_axis_1e-16_ohm_m2": 15.3, "resistivity_times_mean_free_path_along_worst_axis_1e-16_ohm_m2": 19.9}, "ground_state": {"method": "r²SCAN", "program": "dft", "energy_above_hull_meV_per_atom": 81, "magnetic_order": "antiferromagnetic", "kind_of_order_is_decided_in_this_method": false}, "notes_on_the_results": {"notes": ["The plasma frequency is 2.40 eV at 13° from [101], 2.33 along b and 2.21 at 5° from [10−1], with a root mean square of 2.32. On their own k-mesh, these sums have 1.21 states per eV and atom at the Fermi level.", "The resistivity times λ is 15.3 × 10⁻¹⁶ Ω m² at 15° from [101], 16.8 along b and 19.9 at 3° from [10−1], with a harmonic mean of 17.1.", "The remaining notes are on the crystal's structure and ground state.", "The magnetic order is undecided, since the lowest states are too close to rank with confidence. Only some starts reach its moments, and DFT often gives such a metal moments that the real one lacks, so this one's may not be real."]}, "run_times": {"this_property": ["r²SCAN single point with band energies, 47 runs (20 atoms, 270 k-points, spin-polarised): from 51 s (bands at 64 k-points) to 3.0 min (bands at 395 k-points) on 16 vCPUs (AMD EPYC), summing to 1.9 h.", "BoltzTraP2, band interpolation and Boltzmann transport, 4 runs (20 atoms, 40 bands): from 6 s (64 irreducible k-points) to 12 s (1,276 irreducible k-points) on 4 vCPUs (AMD EPYC), summing to 31 s.", "BoltzTraP2, band interpolation and Boltzmann transport, 2 runs (20 atoms, 40 bands): 52 s (3,556 irreducible k-points) and 4.9 min (9,758 irreducible k-points) on 32 vCPUs (AMD EPYC).", "Together these used 33 vCPU-hours."]}}